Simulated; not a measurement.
{"formula": "YSnGe2", "space_group": "P4/mmm", "property": "optical response and colour of a metal", "method": {"name": "r²SCAN", "program": "dft", "known_error": "In our tests on 21 metals, its reflectance near 633 nm missed the measured one by 4 percentage points in the median, but by 19 to 28 in copper, TiN and AuAl₂, and in an earlier test by 38 in VN."}, "notes": ["The spectrum is that of independent particles, without local fields or spin–orbit coupling. The free electrons' damping isn't calculated, but taken as 0.1 eV. The transitions between bands are smeared by 0.1 eV, and their lifetimes, which would smooth peaks and dips, are left out.", "A reflectance is a flat surface's at normal incidence, and the colour is that of its mirror reflection in daylight. They and ε are means over polarisations. The film is free-standing and has that mean ε, and the sunlight is AM1.5G. The sphere is far smaller than the wavelength, and a value for a range is a mean over photon energy.", "The lowest plasmon is taken as the first energy at which ε₁ rises through zero with an ε₂ under 2, or under 5 if that zero is sharp. The strongest peak of energy loss can lie far higher. Over 8 eV ε₁ often grazes zero, so the plasmon can be many eV wide, and another zero could have counted. Its energy hasn't been tested against measurement.", "The remaining notes are on the crystal's structure and ground state.", "r²SCAN puts grey tin, the reference for Sn, about 0.1 eV per atom too far below white tin, the metal (against the real difference in Mehl et al., arXiv:2010.07168). So a metal's formation energy can be about 0.1 eV too high for each Sn atom, as our fit to measured intermetallics also finds, with a wide scatter. That changes its energy above the hull only where elemental Sn is a competing phase."], "values": {"unscreened_plasma_energy_of_free_electrons_eV": 7.6, "least_unscreened_plasma_energy_over_polarisations_eV": 7.18, "polarisation_of_plasmon_and_onset": "none, as they are those of the mean ε", "lowest_plasmon_eV": 15.27, "interband_onset_eV": null, "reflectance_percent": {"450 nm": 70, "550 nm": 71, "633 nm": 74, "650 nm": 74}, "permittivity_at_633_nm": {"ε1": -19, "ε2": 24}, "interband_ε2": {"0.5 eV": 93, "0.75 eV": 88, "1 eV": 50, "1.25 eV": 33, "1.5 eV": 28, "2 eV": 23, "3 eV": 14, "5 eV": 6.5}, "plasmonic_quality_−ε1/ε2_at_633_nm": 0.79, "colour_CIELAB": {"L*": 88, "a*": 2, "b*": 2, "C*": 2}, "sunlight_absorbed_by_an_opaque_piece_percent": 23, "daylight_through_a_10_nm_film_percent": 17, "width_of_hyperbolic_range_eV": 0.0, "absorption_of_a_small_sphere_in_water_um2_per_um3": {"400 to 700 nm": 11, "700 to 1350 nm": 2.4}, "mean_interband_ε2_from_800_to_2500_nm": 56}, "structure": {"cell": {"a": 4.616, "c": 4.103}, "sites": [["Y", "1a", 0, 0, 0], ["Sn", "1c", 0.5, 0.5, 0], ["Ge", "2e", 0, 0.5, 0.5]], "relaxed_in": "r²SCAN", "starting_structure": "a calculated one from the Alexandria database"}, "ground_state": {"method": "r²SCAN", "program": "dft", "energy_above_hull_meV_per_atom": 166, "magnetic_order": "none"}, "notes_on_the_results": {"notes": ["The free electrons' plasma energy is 7.60 eV (7.8 across c and 7.2 along c). With the transitions between bands, the lowest plasmon lies at 15.27 eV, where the mean ε₁ rises through zero and ε₂, with the free electrons' part, is 0.15.", "The mean ε₂ of the transitions between bands is already over 1 at 0.3 eV, the lowest energy that is looked at, so no onset is given. A clear window, in which it stays under 1 just above the plasmon, is looked for only where the plasmon lies under 5 eV.", "The absorption of a small sphere of it in water has no strong, clear peak between 0.5 and 5 eV, but rises to 75 μm² per μm³ by 5 eV. The sphere's plasmon needs ε₁ near −3.5 and a small ε₂."]}, "run_times": {"this_property": ["r²SCAN single point with independent-particle optics (4 atoms, 686 k-points, 59 bands, k·p interpolation between the k-points): 60 s on 4 vCPUs (Intel Xeon)."]}}